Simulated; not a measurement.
{"material": "amorphous Ti₀.₆Al₀.₄O₁.₈ on monolayer MoS₂", "family": "amorphous insulators on monolayer channels", "design": {"channel": "MoS2", "host": "Ti", "guest": "Al", "share": 0.4, "nitrogen": 0}, "what": "one cell of amorphous Ti₀.₆Al₀.₄O₁.₈", "formula": "Al16Ti24O72", "method": "Quenched from the melt with the learned potential PET-MAD, which also gave the vibrations, and relaxed with its cell in r²SCAN (our DFT code). The gap with vibrations is from one snapshot, so its difference from the gap at rest is noisy. A gap is at Γ. It passes over one filled level for every 20 anions, and up to as many empty ones that are spread over fewer than ten atoms. The optical permittivity is from r²SCAN in VASP.", "check_against_measurements": {"summary": "This method failed its check, against 20 barriers for holes by photoemission on MoS₂ and WS₂ of one or more layers. A change of insulator was 1.31 eV off (root mean square), where 0.5 was allowed and predicting no change gives 1.28. The values were 1.0 eV off, and the worst, one each of TiO₂ and ZnO, 2.5 eV. Three changes of channel on silica were 0.95 eV off, against 0.57. Six conduction edges by internal photoemission were from 0.4 eV too low to 1.4 eV too high. These figures are from before hydrogen was tethered to the anions in the melt. The channel's gap, which the barrier for electrons subtracts, is unchecked, as are the density, the permittivity and the bonds.", "properties": {}}, "caveats": ["By our own rule, a cell is partly crystallised if its cations' strongest Bragg peak is over half a perfect crystal's. Glassy ones have 0.15 to 0.4 of it, and some lie between.", "The hybrid's gaps of these glasses can miss those of real films by about 2 eV either way. Silica's is 9.9 eV against a measured 8.9 (Afanas'ev and Stesmans, 2000)."], "quench_ps": 14.4, "partly_crystallised": false, "density_g_cm3": 3.029, "optical_permittivity_zz": 3.751, "gap_ev": {"r2scan": 3.163, "hse06": 4.436, "dielectric_dependent_pbe0": 5.38, "dielectric_dependent_pbe0_with_vibrations": 5.382}, "cations": {"Al": {"anions_around": 4.188, "median_bond_angstrom": 1.773}, "Ti": {"anions_around": 5.333, "median_bond_angstrom": 1.912}}, "largest_force_left_ev_angstrom": 0.021, "structure_from_learned_potential": {"lattice_angstrom": [[11.453, 0.0, 0.0], [0.0, 11.453, 0.0], [0.0, 0.0, 11.453]], "sites_fractional": [["O", 0.0539, 0.9228, 0.5774], ["O", 0.5694, 0.0611, 0.3786], ["O", 0.2924, 0.9816, 0.9947], ["Ti", 0.2374, 0.4944, 0.4111], ["O", 0.9698, 0.4614, 0.1754], ["Ti", 0.3797, 0.4198, 0.6828], ["Ti", 0.2979, 0.4186, 0.1716], ["O", 0.9275, 0.2608, 0.0459], ["Ti", 0.2269, 0.2149, 0.517], ["O", 0.3209, 0.2973, 0.6201], ["O", 0.8683, 0.2808, 0.811], ["O", 0.0145, 0.6515, 0.1037], ["O", 0.7295, 0.0568, 0.2362], ["O", 0.0766, 0.0561, 0.8476], ["O", 0.0375, 0.7199, 0.3225], ["Ti", 0.4086, 0.7952, 0.4734], ["Al", 0.5887, 0.2937, 0.6018], ["Ti", 0.8111, 0.1868, 0.9363], ["O", 0.4421, 0.5752, 0.7874], ["Ti", 0.2077, 0.6545, 0.6131], ["O", 0.8329, 0.631, 0.2954], ["Al", 0.9505, 0.8119, 0.6227], ["Al", 0.4623, 0.0849, 0.49], ["Ti", 0.1936, 0.7653, 0.309], ["O", 0.1731, 0.5883, 0.9604], ["O", 0.5175, 0.4328, 0.5502], ["O", 0.8668, 0.1679, 0.4274], ["O", 0.8962, 0.8588, 0.2002], ["Al", 0.9594, 0.0527, 0.5028], ["O", 0.6284, 0.6581, 0.1492], ["O", 0.3334, 0.152, 0.4309], ["O", 0.6066, 0.2856, 0.4042], ["Al", 0.0804, 0.1327, 0.7217], ["O", 0.5066, 0.7078, 0.5499], ["O", 0.1885, 0.5283, 0.2647], ["O", 0.7073, 0.8076, 0.3422], ["Ti", 0.9596, 0.5565, 0.5468], ["O", 0.7833, 0.2913, 0.2532], ["Al", 0.9886, 0.3729, 0.7872], ["O", 0.9351, 0.4318, 0.4531], ["O", 0.6359, 0.8725, 0.8695], ["Al", 0.8569, 0.3642, 0.1421], ["O", 0.8892, 0.7075, 0.5174], ["O", 0.6382, 0.6267, 0.9314], ["O", 0.5352, 0.3489, 0.7524], ["Ti", 0.5593, 0.9515, 0.2641], ["Ti", 0.8662, 0.8007, 0.3621], ["Al", 0.5359, 0.2846, 0.8998], ["Al", 0.6832, 0.6627, 0.2921], ["O", 0.8856, 0.9316, 0.4435], ["O", 0.6373, 0.8912, 0.1245], ["O", 0.4289, 0.1914, 0.9567], ["Ti", 0.2132, 0.9422, 0.5487], ["O", 0.1593, 0.3509, 0.4381], ["Ti", 0.537, 0.419, 0.3574], ["Ti", 0.3177, 0.539, 0.9042], ["O", 0.3959, 0.9496, 0.5273], ["O", 0.7365, 0.2754, 0.6095], ["O", 0.7612, 0.4523, 0.0645], ["O", 0.078, 0.1475, 0.4589], ["O", 0.3058, 0.4046, 0.8323], ["O", 0.2689, 0.8013, 0.6071], ["O", 0.3422, 0.2644, 0.1654], ["O", 0.3079, 0.525, 0.575], ["Ti", 0.9665, 0.789, 0.0355], ["Al", 0.8179, 0.1873, 0.6943], ["O", 0.9911, 0.7251, 0.8876], ["O", 0.2055, 0.9, 0.3942], ["O", 0.8305, 0.0379, 0.0012], ["O", 0.4781, 0.8358, 0.3319], ["O", 0.1586, 0.3832, 0.0839], ["Ti", 0.0617, 0.6089, 0.8207], ["O", 0.0905, 0.2837, 0.723], ["Al", 0.1437, 0.0165, 0.9729], ["O", 0.8104, 0.8253, 0.9941], ["Ti", 0.7877, 0.9517, 0.1302], ["O", 0.9708, 0.5005, 0.6985], ["O", 0.8528, 0.8622, 0.7293], ["Ti", 0.3479, 0.1326, 0.0734], ["O", 0.3632, 0.5073, 0.0623], ["O", 0.261, 0.7992, 0.175], ["O", 0.9418, 0.1129, 0.6438], ["O", 0.4325, 0.0042, 0.164], ["Ti", 0.9988, 0.282, 0.3974], ["O", 0.1103, 0.575, 0.4974], ["O", 0.005, 0.4693, 0.9085], ["Al", 0.0668, 0.5085, 0.0486], ["O", 0.3727, 0.4307, 0.3389], ["Ti", 0.6094, 0.7777, 0.9998], ["O", 0.6688, 0.2315, 0.9588], ["O", 0.4569, 0.7876, 0.0159], ["O", 0.7665, 0.0858, 0.8006], ["O", 0.1693, 0.1432, 0.0621], ["O", 0.5481, 0.4298, 0.9501], ["Ti", 0.7819, 0.9269, 0.8519], ["Al", 0.3578, 0.8797, 0.088], ["Ti", 0.5889, 0.5292, 0.8127], ["Al", 0.0749, 0.2536, 0.1058], ["O", 0.294, 0.6824, 0.4118], ["Al", 0.5847, 0.5764, 0.5511], ["O", 0.204, 0.0879, 0.6291], ["O", 0.0634, 0.905, 0.0375], ["O", 0.0525, 0.7008, 0.6685], ["O", 0.6184, 0.5646, 0.3971], ["O", 0.5214, 0.1608, 0.6008], ["Ti", 0.7272, 0.1833, 0.3454], ["Al", 0.971, 0.6006, 0.2432], ["O", 0.0301, 0.2538, 0.2528], ["O", 0.2218, 0.6129, 0.7647], ["Ti", 0.6221, 0.5105, 0.0737], ["O", 0.6662, 0.5627, 0.6795], ["O", 0.5661, 0.4312, 0.2058]]}, "structure_after_r2scan": {"lattice_angstrom": [[11.505, -0.044, 0.043], [-0.044, 11.352, 0.005], [0.043, 0.005, 11.468]], "sites_fractional": [["O", 0.0542, 0.9232, 0.577], ["O", 0.5673, 0.0675, 0.376], ["O", 0.2908, 0.9775, 0.9908], ["Ti", 0.2389, 0.4975, 0.409], ["O", 0.9703, 0.4592, 0.1775], ["Ti", 0.3798, 0.4222, 0.6813], ["Ti", 0.2961, 0.4178, 0.1711], ["O", 0.927, 0.2596, 0.045], ["Ti", 0.2266, 0.2172, 0.515], ["O", 0.316, 0.2997, 0.6211], ["O", 0.8643, 0.283, 0.8128], ["O", 0.0178, 0.6517, 0.1082], ["O", 0.7293, 0.0573, 0.2374], ["O", 0.077, 0.0411, 0.8421], ["O", 0.0374, 0.7196, 0.326], ["Ti", 0.4073, 0.797, 0.4691], ["Al", 0.5894, 0.2955, 0.5999], ["Ti", 0.8071, 0.1862, 0.9373], ["O", 0.4435, 0.578, 0.7866], ["Ti", 0.2074, 0.6542, 0.616], ["O", 0.8343, 0.6273, 0.2967], ["Al", 0.9527, 0.811, 0.6253], ["Al", 0.4612, 0.0883, 0.4887], ["Ti", 0.1925, 0.7677, 0.3074], ["O", 0.1738, 0.5892, 0.9613], ["O", 0.515, 0.4345, 0.5511], ["O", 0.8673, 0.1679, 0.4264], ["O", 0.8936, 0.8565, 0.2022], ["Al", 0.9592, 0.0531, 0.5043], ["O", 0.6323, 0.6565, 0.149], ["O", 0.3333, 0.1547, 0.4289], ["O", 0.6098, 0.2899, 0.4085], ["Al", 0.0806, 0.1302, 0.7238], ["O", 0.5045, 0.7103, 0.5465], ["O", 0.1866, 0.5276, 0.264], ["O", 0.7105, 0.8029, 0.3482], ["Ti", 0.9613, 0.5536, 0.5498], ["O", 0.7834, 0.2914, 0.2525], ["Al", 0.9879, 0.3725, 0.7942], ["O", 0.9379, 0.4307, 0.453], ["O", 0.6375, 0.8719, 0.8715], ["Al", 0.8572, 0.364, 0.1407], ["O", 0.8923, 0.7051, 0.5213], ["O", 0.6395, 0.6265, 0.9305], ["O", 0.5357, 0.351, 0.7514], ["Ti", 0.5538, 0.9591, 0.2589], ["Ti", 0.8674, 0.798, 0.3658], ["Al", 0.5347, 0.2849, 0.8973], ["Al", 0.6862, 0.6603, 0.2916], ["O", 0.8858, 0.9313, 0.4459], ["O", 0.6354, 0.891, 0.127], ["O", 0.4253, 0.1918, 0.9513], ["Ti", 0.213, 0.9449, 0.546], ["O", 0.16, 0.3519, 0.4356], ["Ti", 0.537, 0.4193, 0.3552], ["Ti", 0.3195, 0.5408, 0.9054], ["O", 0.3949, 0.9517, 0.5245], ["O", 0.7359, 0.2745, 0.6109], ["O", 0.7641, 0.4514, 0.0611], ["O", 0.0775, 0.1481, 0.4581], ["O", 0.3092, 0.4056, 0.8342], ["O", 0.2672, 0.8021, 0.6018], ["O", 0.3393, 0.2624, 0.1639], ["O", 0.3093, 0.5279, 0.5739], ["Ti", 0.9657, 0.7883, 0.0392], ["Al", 0.8182, 0.1883, 0.6955], ["O", 0.9926, 0.7273, 0.8912], ["O", 0.2059, 0.9034, 0.3912], ["O", 0.8294, 0.0366, 0.0022], ["O", 0.4773, 0.84, 0.3277], ["O", 0.158, 0.3829, 0.0837], ["Ti", 0.0638, 0.6102, 0.8243], ["O", 0.0909, 0.2809, 0.7384], ["Al", 0.1432, 0.0119, 0.9697], ["O", 0.809, 0.8224, 0.9973], ["Ti", 0.7866, 0.9493, 0.133], ["O", 0.9746, 0.4988, 0.7018], ["O", 0.8548, 0.8606, 0.7319], ["Ti", 0.344, 0.1332, 0.0675], ["O", 0.3626, 0.5086, 0.0637], ["O", 0.2618, 0.7994, 0.1735], ["O", 0.9427, 0.1155, 0.6446], ["O", 0.43, 0.0066, 0.1584], ["Ti", 0.0003, 0.2806, 0.3932], ["O", 0.1121, 0.5745, 0.5006], ["O", 0.0034, 0.4714, 0.9131], ["Al", 0.068, 0.5091, 0.0512], ["O", 0.3726, 0.4319, 0.3363], ["Ti", 0.6108, 0.7758, 0.0011], ["O", 0.6645, 0.2295, 0.9591], ["O", 0.4578, 0.7845, 0.0155], ["O", 0.7677, 0.0849, 0.802], ["O", 0.1682, 0.1435, 0.0525], ["O", 0.5471, 0.4301, 0.95], ["Ti", 0.7834, 0.9249, 0.8543], ["Al", 0.3585, 0.8782, 0.0844], ["Ti", 0.5887, 0.5301, 0.8103], ["Al", 0.0741, 0.2514, 0.1025], ["O", 0.2945, 0.6832, 0.4053], ["Al", 0.5826, 0.579, 0.5496], ["O", 0.2029, 0.0901, 0.6283], ["O", 0.0614, 0.9067, 0.0445], ["O", 0.0549, 0.7023, 0.6728], ["O", 0.6169, 0.5644, 0.396], ["O", 0.5177, 0.1637, 0.6005], ["Ti", 0.7272, 0.1836, 0.3472], ["Al", 0.973, 0.5986, 0.2469], ["O", 0.0336, 0.2459, 0.2498], ["O", 0.2236, 0.6128, 0.7667], ["Ti", 0.6254, 0.5088, 0.0718], ["O", 0.6646, 0.5653, 0.6764], ["O", 0.5681, 0.428, 0.2043]]}, "run_times": ["r²SCAN and HSE06 on the channel in our DFT code, 2 runs (3 to 12 atoms): 8 to 30 s each on 16 vCPUs (AMD EPYC, Intel Xeon).", "melt, quench and vibrations of the glass with PET-MAD, 6 runs (112 atoms): 2,667 to 2,996 s each on 4 vCPUs (AMD EPYC).", "r²SCAN relaxation of the glass in our DFT code, 6 runs (112 atoms): 187 to 575 s each on 16 vCPUs (AMD EPYC, Intel Xeon).", "levels of the glass in our DFT code, once with HSE06 and twice with dielectric-dependent PBE0, 6 runs (112 atoms): 313 to 1,207 s each on 16 vCPUs (AMD EPYC, Intel Xeon).", "melt and quench of the film with PET-MAD, 16 runs (138 atoms): 1,746 to 2,521 s each on 4 vCPUs (AMD EPYC).", "relaxation of the sheet on the film with PET-MAD and D3, 16 runs (174 atoms): 382 to 803 s each on 4 vCPUs (AMD EPYC).", "r²SCAN+rVV10 relaxation of the stack in our DFT code, 16 runs (174 atoms): 87 to 188 s each on 16 vCPUs (AMD EPYC, Intel Xeon)."]}